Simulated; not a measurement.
{"formula": "MgPd3Au3", "space_group": "P6_3/m", "property": "Mössbauer parameters", "of": {"nucleus": "197Au"}, "method": {"name": "r²SCAN", "program": "dft", "known_error": "Those of linear gold(I) were 11 to 38% too small, and those of square-planar gold(III) up to 1.9 mm/s off, most of all where the measured one is near zero."}, "notes": ["Spin–orbit coupling is left out, which can move the gradients at and beside Au. In our tests it moved some heavy elements' by next to nothing, and Bi's in Bi₂Se₃ by over half."], "values": {"sites": {"Au": {"isomer_shift_mm_per_s": null, "quadrupole_splitting_mm_per_s": 0.77, "Vzz_1e21_V_per_m2": 7.23, "asymmetry": 0.01, "Vzz_axis": "at right angles to c"}}}, "structure": {"cell": {"a": 7.472, "c": 4.71}, "sites": [["Mg", "2c", "1/3", "2/3", 0.25], ["Pd", "6h", 0.4732, 0.0931, 0.25], ["Au", "6h", 0.0473, 0.8009, 0.25]], "relaxed_in": "r²SCAN", "starting_structure": "a calculated one from the Alexandria database"}, "ground_state": {"method": "r²SCAN", "program": "dft", "energy_above_hull_meV_per_atom": 41, "magnetic_order": "none"}, "notes_on_the_results": {"notes": ["The parameters are for atoms at rest. Velocities are for the γ ray of 77.3 keV. The splitting has the sign of eQVzz, for the ground level's tabulated quadrupole moment Q of +547 mb (Stone, IAEA, INDC(NDS)-0833, 2021).", "At Au the isomer shift comes out as +0.79 mm/s.", "By Löwdin's projections in the DFT code, Au's d orbitals hold 9.76 electrons, and dxy + dx²−y² − (dxz + dyz)/2 − dz² is 0.00, with z along the axis of Vzz. These counts move charge from anions to cations, so they compare only between sites with like neighbours, and to about 0.03 electron. A positive imbalance makes Vzz more positive, but uneven p orbitals, which aren't counted, often outweigh it.", "The isomer shift is against a source in Pt, from the density at the nucleus by a straight line that is fitted to the measured shifts of 12 sites. It misses those by nearly a fifth of their range, so the shift isn't given as a value."]}, "run_times": {"this_property": ["r²SCAN single point with electric field gradients (14 atoms, 1,050 k-points): 2.6 min on 4 vCPUs (Intel Xeon).", "r²SCAN single point with electric field gradients on a coarser k-mesh as a check (14 atoms, 539 k-points): 22 s on 4 vCPUs (Intel Xeon).", "r²SCAN single point (14 atoms, 539 k-points): 19 s on 16 vCPUs (Intel Xeon).", "Together these used 17 vCPU-minutes."]}}